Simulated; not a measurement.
{"formula": "Mo4Cr5", "space_group": "I4/mmm", "property": "Bader charges", "method": {"name": "r²SCAN, with Bader's analysis of the density", "program": "our DFT code", "known_error": "In our tests on over 100 crystals, our DFT code's and VASP's mean charges of an element differed by 0.01 e in the median, and by about 0.3 e at most, in perchlorates, where our DFT code's match a calculation with all the electrons."}, "notes": ["A Bader charge is not an oxidation state: in a salt it's usually smaller, and in an alloy it also counts how the atoms share the space.", "Our own script averages the atoms' charges, and gives any maximum of the density on a bond between two like atoms of a non-metal or metalloid to those atoms.", "Electrons between the atoms, as in an electride, count as an atom's unless the density has a maximum there.", "The remaining notes are on the crystal's structure and ground state.", "r²SCAN puts the magnetic metals Cr, Fe and Co too low in energy beside many of their compounds, so one that has been made can seem unstable, most of all where that element is among its competing phases.", "r²SCAN can give a metal moments that are too large, or that the real one lacks, and can choose the wrong order.", "r²SCAN's large moments on Cr made several metals' volumes over 5% too large in our tests."], "structure": {"cell": {"a": 9.122, "c": 3.061}, "sites": [["Mo", "8i", 0.3299, 0, 0], ["Cr", "2a", 0, 0, 0], ["Cr", "8h", 0.3351, 0.3351, 0]], "relaxed_in": "r²SCAN", "starting_structure": "a calculated one from the Alexandria database"}, "values": {"mean_charges_e": {"Mo": -0.21, "Cr": 0.17}, "mean_basin_volumes_Å3": {"Mo": 16.2, "Cr": 12.5}}, "ground_state": {"method": "r²SCAN", "program": "our DFT code", "energy_above_hull_meV_per_atom": 121, "magnetic_order": "antiferromagnetic"}, "run_times": {"this_property": ["Our DFT code, r²SCAN single point with Bader charges (18 atoms, 352 k-points, spin-polarised): 79 s on 16 vCPUs (Intel Xeon)."]}}